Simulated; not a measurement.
{"formula": "Cu2ZnMnTe4", "space_group": "I-42m", "property": "orbital make-up of the electronic states", "method": {"name": "r²SCAN+rVV10, with Löwdin's projections of the states", "program": "our DFT code", "known_error": "In our tests on 61 crystals, our DFT code and VASP agreed within 0.05 eV on a centre and 1 point on a share nine times in ten, but another choice of orbitals often changes a share by 10 to 60% of itself, and typically moves a centre by 0.1 eV, or by 0.3 for an early metal's d and 0.7 for a metal's p."}, "notes": ["Our DFT code projects the states on free atoms' orbitals, made orthogonal by Löwdin's method, and our own script averages over energy, so counts and shares are approximate.", "A shell's centre is the mean energy of the middle 80% of its filled states, over all its element's atoms, and its marks are the means around their 10% and 90% points. Its count includes its share of the bonds, so a formally empty shell has one too.", "In our tests against measurement (in arXiv:1505.05245 and arXiv:2007.11150), r²SCAN put the d states of Zn and Cd 1.6 to 3.2 eV too high.", "Energies are from the Fermi level, and states are counted down to −12 eV, or −17 for Zn 3d, Te 5s and Te 5p. A shell may have gaps between its marks, so its centre is a mean and needn't be a level. Weight in a distant band can pull a mark far out, and the centre too.", "Densities of states are of both spins, and are converged to about 5%, except beside narrow peaks and in dips. Those at the Fermi level are averaged over about 0.1 eV, so beside a steep edge they take in its tail.", "The rest of the states lies in shells that aren't named, such as most elements' outer s, or in no orbital, as between the atoms. Most metals' empty p shells aren't projected on, so their neighbours' counts and shares take in part of that weight.", "These states are calculated without spin–orbit coupling, which would split Te 5p.", "The remaining notes are on the crystal's structure and ground state.", "r²SCAN+rVV10 can give a metal moments that are too large, or that the real one lacks, and can choose the wrong order."], "structure": {"cell": {"a": 5.974, "c": 11.982}, "sites": [["Cu", "4d", 0, 0.5, 0.25], ["Zn", "2a", 0, 0, 0], ["Mn", "2b", 0, 0, 0.5], ["Te", "8i", 0.2514, 0.2514, 0.3686]], "relaxed_in": "r²SCAN+rVV10", "starting_structure": "a calculated one from the Open Quantum Materials Database"}, "values": {"filled_shells": {"Cu 3d": {"electrons_per_atom": 9.7, "centre_eV": -2.4, "lower_mark_eV": -3.4, "upper_mark_eV": -1.1}, "Zn 3d": {"electrons_per_atom": 10.0, "centre_eV": -6.88, "lower_mark_eV": -6.9, "upper_mark_eV": -6.8}, "Mn 3d": {"electrons_per_atom": 5.4, "centre_eV": -2.99, "lower_mark_eV": -3.9, "upper_mark_eV": -1.1}, "Te 5s": {"electrons_per_atom": 1.8, "centre_eV": -11.11, "lower_mark_eV": -11.6, "upper_mark_eV": -8.1}, "Te 5p": {"electrons_per_atom": 4.8, "centre_eV": -2.56, "lower_mark_eV": -4.6, "upper_mark_eV": -0.5}}, "states_at_the_fermi_level_per_eV_per_atom": 0.51, "mean_states_per_eV_per_atom_in_ranges_from_the_fermi_level": {"−1.5 to 0 eV": 0.9, "−0.3 to 0 eV": 0.76, "0 to 0.3 eV": 0.33, "0 to 1.5 eV": 0.17}, "shares_at_the_fermi_level_percent": {"Te 5p": 64, "Cu 3d": 21, "Mn 3d": 9, "Te 5s": 1, "the rest": 5}, "states_at_the_fermi_level_per_eV_per_atom_of_its_element": {"Cu 3d": 0.43, "Zn 3d": 0.018, "Mn 3d": 0.38, "Te 5s": 0.009, "Te 5p": 0.65}}, "ground_state": {"method": "r²SCAN+rVV10", "program": "our DFT code", "energy_above_hull_meV_per_atom": 76, "magnetic_order": "ferromagnetic"}, "notes_on_the_results": {"notes": ["Within 1.5 eV of the Fermi level the density of states, per eV and atom and averaged over about 0.1 eV, is highest (1.08) at −1.30 eV. Unaveraged, it is under 0.002, as in a gap or a very light band, from about +1.33 to +1.58 eV."]}, "run_times": {"this_property": ["Our DFT code, r²SCAN+rVV10 single point with density of states (8 atoms, 7×7×7 k-mesh, 12×12×12 k-mesh for the density of states, spin-polarised): 76 s on 16 vCPUs (AMD EPYC)."]}}